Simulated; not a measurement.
{"formula": "Ba11Ta6S26", "space_group": "P1", "property": "Bader charges", "method": {"name": "r²SCAN+rVV10, with Bader's analysis of the density", "program": "our DFT code", "known_error": "In our tests on over 100 crystals, our DFT code's and VASP's mean charges of an element differed by 0.01 e in the median, and by about 0.3 e at most, in perchlorates, where our DFT code's match a calculation with all the electrons."}, "notes": ["Sites are numbered by element in the order of the structure's list, and are given only where an element's atoms differ by 0.05 e or more.", "A Bader charge is not an oxidation state: in a salt it's usually smaller, and in an alloy it also counts how the atoms share the space.", "Our own script averages the atoms' charges, and gives any maximum of the density on a bond between two like atoms of a non-metal or metalloid to those atoms.", "The values leave out spin–orbit coupling."], "caution": "The crystal's structure or ground state is in some doubt; see the notes after the results.", "structure": {"cell": {"a": 6.818, "b": 11.958, "c": 14.323, "alpha": 97.41, "beta": 102.66, "gamma": 90.5}, "sites": [["Ba", "1a", 0, 0, 0], ["Ba", "1a", 0.019, 0.7003, 0.2077], ["Ba", "1a", 0.1018, 0.3572, 0.2148], ["Ba", "1a", 0.2034, 0.0632, 0.418], ["Ba", "1a", 0.2986, 0.4274, 0.5978], ["Ba", "1a", 0.4172, 0.1315, 0.8153], ["Ba", "1a", 0.5058, 0.4904, 0.003], ["Ba", "1a", 0.6066, 0.1599, 0.2045], ["Ba", "1a", 0.7152, 0.5562, 0.4205], ["Ba", "1a", 0.7844, 0.921, 0.5958], ["Ba", "1a", 0.9052, 0.628, 0.8088], ["Ta", "1a", 0.233, 0.7346, 0.4769], ["Ta", "1a", 0.3605, 0.7881, 0.714], ["Ta", "1a", 0.4774, 0.8101, 0.954], ["Ta", "1a", 0.7288, 0.2317, 0.4788], ["Ta", "1a", 0.8777, 0.2835, 0.7114], ["Ta", "1a", 0.9726, 0.3194, 0.9443], ["S", "1a", 0.0276, 0.5038, 0.0224], ["S", "1a", 0.0645, 0.6708, 0.612], ["S", "1a", 0.0563, 0.1808, 0.6057], ["S", "1a", 0.0862, 0.0938, 0.2097], ["S", "1a", 0.1652, 0.384, 0.8099], ["S", "1a", 0.1712, 0.8688, 0.8272], ["S", "1a", 0.2093, 0.5561, 0.3907], ["S", "1a", 0.2762, 0.9247, 0.6057], ["S", "1a", 0.2744, 0.2515, 0.0225], ["S", "1a", 0.3251, 0.7509, 0.0628], ["S", "1a", 0.417, 0.8192, 0.3888], ["S", "1a", 0.4181, 0.6396, 0.8247], ["S", "1a", 0.4479, 0.3046, 0.3916], ["S", "1a", 0.5146, 1.0032, 0.0064], ["S", "1a", 0.5404, 0.6806, 0.6015], ["S", "1a", 0.5647, 0.1758, 0.6094], ["S", "1a", 0.6611, 0.8828, 0.8004], ["S", "1a", 0.6715, 0.3764, 0.8186], ["S", "1a", 0.7082, 0.4952, 0.211], ["S", "1a", 0.7034, 0.0514, 0.3988], ["S", "1a", 0.7657, 0.2515, 0.0296], ["S", "1a", 0.791, 0.4235, 0.6054], ["S", "1a", 0.8048, 0.7564, 0.0062], ["S", "1a", 0.9187, 0.7969, 0.406], ["S", "1a", 0.9205, 0.1378, 0.8187], ["S", "1a", 0.9579, 0.3097, 0.4053]], "relaxed_in": "r²SCAN+rVV10", "starting_structure": "a calculated one from the Alexandria database"}, "values": {"mean_charges_e": {"Ba": 1.53, "Ta": 2.17, "S": -1.15}, "charges_of_unlike_sites_e": {"Ba1": 1.51, "Ba2": 1.54, "Ba3": 1.47, "Ba4": 1.52, "Ba5": 1.56, "Ba6": 1.56, "Ba7": 1.51, "Ba8": 1.53, "Ba9": 1.51, "Ba10": 1.55, "Ba11": 1.56, "Ta1": 2.16, "Ta2": 2.22, "Ta3": 2.14, "Ta4": 2.15, "Ta5": 2.22, "Ta6": 2.15, "S1": -1.13, "S2": -1.2, "S3": -1.14, "S4": -1.38, "S5": -1.14, "S6": -1.14, "S7": -1.14, "S8": -1.16, "S9": -1.12, "S10": -1.0, "S11": -1.03, "S12": -1.18, "S13": -1.11, "S14": -1.13, "S15": -1.19, "S16": -1.19, "S17": -1.11, "S18": -1.18, "S19": -1.37, "S20": -1.07, "S21": -1.05, "S22": -1.16, "S23": -1.13, "S24": -1.11, "S25": -1.17, "S26": -1.11}, "mean_basin_volumes_Å3": {"Ba": 26.8, "Ta": 11.8, "S": 29.0}}, "ground_state": {"method": "r²SCAN+rVV10", "program": "our DFT code", "energy_above_hull_meV_per_atom": 22, "magnetic_order": "none"}, "notes_on_the_results": {"notes": ["The remaining notes are on the crystal's structure and ground state.", "At its size, the gap in r²SCAN+rVV10 is typically 20 to 40% too narrow, by our tests, and can be under half the real one."]}, "run_times": {"this_property": ["Our DFT code, r²SCAN+rVV10 single point with Bader charges (43 atoms, 48 k-points): 2.2 min on 16 vCPUs (AMD EPYC)."]}}